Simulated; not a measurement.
{"formula": "LaNi2GaAs", "space_group": "P4/nmm", "property": "orbital make-up of the electronic states", "method": {"name": "r²SCAN, with Löwdin's projections of the states", "program": "our DFT code", "known_error": "In our tests on 61 crystals, our DFT code and VASP agreed within 0.05 eV on a centre and 1 point on a share nine times in ten, but another choice of orbitals often changes a share by 10 to 60% of itself, and typically moves a centre by 0.1 eV, or by 0.3 for an early metal's d and 0.7 for a metal's p."}, "notes": ["Our DFT code projects the states on free atoms' orbitals, made orthogonal by Löwdin's method, and our own script averages over energy, so counts and shares are approximate.", "A shell's centre is the mean energy of the middle 80% of its filled states, over all its element's atoms, and its marks are the means around their 10% and 90% points. Its count includes its share of the bonds, so a formally empty shell has one too.", "Energies are from the Fermi level, and states are counted down to −12 eV, or −17 for La 5d, Ga 4s, Ga 4p, As 4s and As 4p. A shell may have gaps between its marks, so its centre is a mean and needn't be a level. Weight in a distant band can pull a mark far out, and the centre too.", "Densities of states are of both spins, and are converged to about 5%, except beside narrow peaks and in dips. Those at the Fermi level are averaged over about 0.1 eV, so beside a steep edge they take in its tail.", "The rest of the states lies in shells that aren't named, such as most elements' outer s, or in no orbital, as between the atoms. Most metals' empty p shells aren't projected on, so their neighbours' counts and shares take in part of that weight.", "The d shell of La is wide enough to take in part of the neighbours' states, so its weight in the filled states and at the Fermi level can be too high.", "The f shell of La is empty in the free atom, so its count is mixed in from other states, and its weight in the filled states and at the Fermi level depends much on the projection."], "structure": {"origin_choice": 2, "cell": {"a": 4.167, "c": 9.786}, "sites": [["La", "2c", 0.25, 0.25, 0.2428], ["Ni", "2a", 0.75, 0.25, 0], ["Ni", "2c", 0.25, 0.25, 0.6307], ["Ga", "2b", 0.75, 0.25, 0.5], ["As", "2c", 0.25, 0.25, 0.8717]], "relaxed_in": "r²SCAN", "starting_structure": "a calculated one from the Open Quantum Materials Database"}, "values": {"filled_shells": {"La 5d": {"electrons_per_atom": 2.3, "centre_eV": -2.73, "lower_mark_eV": null, "upper_mark_eV": -0.3}, "La 4f": {"electrons_per_atom": 0.2, "centre_eV": -1.86, "lower_mark_eV": -4.8, "upper_mark_eV": -0.2}, "Ni 3d": {"electrons_per_atom": 8.9, "centre_eV": -1.76, "lower_mark_eV": -3.2, "upper_mark_eV": -0.7}, "Ga 4s": {"electrons_per_atom": 1.2, "centre_eV": -6.48, "lower_mark_eV": -8.8, "upper_mark_eV": -2.7}, "Ga 4p": {"electrons_per_atom": 2.3, "centre_eV": -2.93, "lower_mark_eV": null, "upper_mark_eV": -0.4}, "As 4s": {"electrons_per_atom": 1.5, "centre_eV": -11.59, "lower_mark_eV": -12.1, "upper_mark_eV": -8.8}, "As 4p": {"electrons_per_atom": 3.8, "centre_eV": -3.97, "lower_mark_eV": -5.5, "upper_mark_eV": -1.3}}, "states_at_the_fermi_level_per_eV_per_atom": 0.56, "mean_states_per_eV_per_atom_in_ranges_from_the_fermi_level": {"−1.5 to 0 eV": 1.06, "−0.3 to 0 eV": 0.83, "0 to 0.3 eV": 0.46, "0 to 1.5 eV": 0.36}, "shares_at_the_fermi_level_percent": {"Ni 3d": 44, "La 5d": 20, "Ga 4p": 14, "As 4p": 12, "La 4f": 3, "Ga 4s": 1, "As 4s": 1, "the rest": 5}, "states_at_the_fermi_level_per_eV_per_atom_of_its_element": {"La 5d": 0.56, "La 4f": 0.083, "Ni 3d": 0.61, "Ga 4s": 0.03, "Ga 4p": 0.4, "As 4s": 0.026, "As 4p": 0.32}}, "ground_state": {"method": "r²SCAN", "program": "our DFT code", "energy_above_hull_meV_per_atom": 119, "magnetic_order": "none"}, "notes_on_the_results": {"notes": ["Part of La 5d lies far down, among the s bands, which pull its lower mark down to −8.3 eV, so that isn't given as a value.", "Part of Ga 4p lies far down, among the s bands, which pull its lower mark down to −8.2 eV, so that isn't given as a value.", "Within 1.5 eV of the Fermi level the density of states, per eV and atom and averaged over about 0.1 eV, is highest (2.61) at the lower end of that range. Within 1.5 eV of the Fermi level it is lowest (0.20) at +1.40 eV."]}, "run_times": {"this_property": ["Our DFT code, r²SCAN single point with density of states (10 atoms, 324 k-points, 1,792-point k-mesh for the density of states): 22 s on 16 vCPUs (AMD EPYC)."]}}